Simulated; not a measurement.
{"formula": "YFeC", "space_group": "Imma", "property": "plasma frequency and Fermi velocity", "method": {"name": "r²SCAN", "program": "The DFT code and BoltzTraP2 26.3.1", "known_error": "In our tests on 28 metals, its plasma frequencies missed the measured ones by 13% in the median and were mostly too high, most of all in the magnets Fe and FeSn, at 1.7 and 2.6 times the measured."}, "notes": ["BoltzTraP2 interpolated the bands from 6581 irreducible k-points. The sums over the Fermi surface are at 300 K, without spin–orbit coupling. The plasma frequency is Drude's, unscreened. All electrons are taken to have one mean free path λ, which isn't calculated. Correlations that make electrons heavier are left out.", "These are the figures of the magnetic order that is given, and can change much with that order.", "The remaining notes are on the crystal's structure and ground state.", "r²SCAN puts the magnetic metals Cr, Fe and Co too low in energy beside many of their compounds, so one that has been made can seem unstable, most of all where that element is among its competing phases.", "r²SCAN can give a metal moments that are too large, or that the real one lacks, and can choose the wrong order."], "caution": "Some of these results are doubtful; see the notes after them.", "structure": {"cell": {"a": 3.759, "b": 5.005, "c": 10.114}, "sites": [["Y", "4e", 0, 0.25, 0.1033], ["Fe", "4e", 0, 0.25, 0.6706], ["C", "4e", 0, 0.25, 0.8589]], "relaxed_in": "r²SCAN", "starting_structure": "a calculated one from the Alexandria database"}, "values": {"plasma_frequency_eV": 1.01, "rms_fermi_velocity_1e5_m_per_s": 2.21, "resistivity_times_mean_free_path_1e-16_ohm_m2": 124, "lowest_plasma_frequency_eV": 0.95, "highest_plasma_frequency_eV": 1.11, "resistivity_times_mean_free_path_along_best_axis_1e-16_ohm_m2": 93.4, "resistivity_times_mean_free_path_along_worst_axis_1e-16_ohm_m2": 176}, "ground_state": {"method": "r²SCAN", "program": "dft", "energy_above_hull_meV_per_atom": 124, "magnetic_order": "antiferromagnetic"}, "notes_on_the_results": {"notes": ["The plasma frequency is 1.11 eV along a, 0.96 along c and 0.95 along b, with a root mean square of 1.01. On their own k-mesh, these sums have 0.13 states per eV and atom at the Fermi level.", "The resistivity times λ is 93.4 × 10⁻¹⁶ Ω m² along a, 127 along b and 176 along c, with a harmonic mean of 124.", "In this method it has few carriers, whose number rests on a slight overlap of the bands, so these figures are only rough.", "The remaining notes are on the crystal's structure and ground state.", "Another structure of this formula, one built by analogy with a form of YCoC, in space group P4_2/mmc, lies 92 meV per atom below the crystal."]}, "run_times": {"this_property": ["r²SCAN single point with band energies, 15 runs (6 atoms, 960 k-points, spin-polarised): from 15 s (bands at 132 k-points) to 39 s (bands at 1,214 k-points) on 16 vCPUs (AMD EPYC), summing to 6.9 min.", "BoltzTraP2, band interpolation and Boltzmann transport, 4 runs (6 atoms, 8 bands): from 4 s (132 irreducible k-points) to 30 s (2,428 irreducible k-points) on 4 vCPUs (AMD EPYC), summing to 46 s.", "BoltzTraP2, band interpolation and Boltzmann transport (6 atoms, 8 bands, 6,581 irreducible k-points): 2.2 min on 32 vCPUs (AMD EPYC).", "Together these used 3.1 vCPU-hours."]}}